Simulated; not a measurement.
{"formula": "Sr3As4", "space_group": "Fdd2", "property": "refractive index and optical absorption", "method": {"name": "r²SCAN+rVV10 by independent particles, moved to HSE06's gap, without excitons, local fields, phonons or spin–orbit coupling", "program": "dft", "known_error": "In our tests on 54 crystals with direct gaps over 1.2 eV, it missed the refractive index measured below the gap by 3% on average, while Abbe numbers were about a quarter too high, and absorption near the edge was often only half the measured."}, "notes": ["Local fields, which are strong in a molecule or a molecular ion, would lower the index most along its bonds, and can halve the birefringence.", "The onsets share the error of HSE06's gap. In our tests on 150 semiconductors to which it gave 1 to 4 eV, HSE06 missed the measured gap by 0.3 eV on average, and was up to about 1 eV too narrow in ionic ones."], "caution": "The crystal's structure or ground state is in some doubt; see the notes after the results.", "structure": {"cell": {"a": 14.843, "b": 17.858, "c": 5.976}, "sites": [["Sr", "8a", 0, 0, 0], ["Sr", "16b", 0.002, 0.1672, 0.4744], ["As", "16b", 0.0859, 0.3298, 0.4813], ["As", "16b", 0.0858, 0.4978, 0.0012]], "relaxed_in": "r²SCAN+rVV10", "starting_structure": "a measured one from the Crystallography Open Database"}, "values": {"refractive_index_at_long_wavelengths": 3.16, "electronic_permittivity": 9.98, "refractive_index_at_589_nm": 3.73, "refractive_index_at_589_nm_by_polarisation": {"along a": 4.62, "along b": 3.35, "along c": 3.07}, "birefringence_at_long_wavelengths": 0.52, "birefringence_at_589_nm": 1.544, "abbe_number": null, "onset_of_direct_absorption_at_1_per_μm_eV": 1.44, "onset_above_band_gap_eV": 0.29, "onset_of_direct_absorption_at_10_per_μm_eV": 1.67, "direct_absorption_at_589_nm_per_μm": 24, "efficiency_of_an_ideal_solar_cell_0.5_μm_thick_by_direct_absorption_percent": 24.6}, "ground_state": {"method": "r²SCAN+rVV10", "program": "dft", "energy_above_hull_meV_per_atom": 0, "magnetic_order": "none"}, "notes_on_the_results": {"notes": ["Every transition is moved up by 0.33 eV, which makes the least direct gap 1.40 eV, as in HSE06. The band gap in HSE06 is 1.14 eV, and without phonons nothing is absorbed between the two.", "The transition across r²SCAN+rVV10's least direct gap, at Γ, is weak: its Kane energy 2|p|²/m is 0.97 eV, as a mean over polarisations (1.6 along a, 1.3 along b and 0.00 along c). That is summed over the 2 transitions within about 0.03 eV of the lowest. The first transition at that point whose mean Kane energy is 1 eV or more lies 0.07 eV higher.", "Some polarisation reaches 1 per μm at 1.42 eV, and at 1.54 eV all of them do, a spread of 0.12 eV. By axis, it is first reached at 1.44 eV along a, 1.42 eV along b and 1.54 eV along c.", "Up to 8 eV, the mean ε₂, smoothed, has peaks of 11 at 2.3 eV and 9.9 at 5.4 eV.", "Light of 589 nm lies above the direct gap, so the index there is the real part of a complex one, which we haven't tested and which can change fast with the wavelength. The mean index doesn't rise from 656 nm to 486, where it is 3.79 and 2.87, so it has no Abbe number.", "Sunlight (AM1.5G) offers 42.7 mA/cm² above the band gap of 1.14 eV, of which a film 500 nm thick on a mirror, with no reflection at its front, absorbs 31.6. With only the radiative loss of a perfect absorber with that gap, a film's efficiency would be 24.6%.", "The remaining notes are on the crystal's structure and ground state.", "At its size, the gap in r²SCAN+rVV10 is typically 20 to 40% too narrow, by our tests, and can be under half the real one."]}, "run_times": {"this_property": ["HSE06 single point with band energies (14 atoms, 45 k-points, bands at 3 k-points): 4.9 min on 16 vCPUs (AMD EPYC).", "r²SCAN+rVV10 single point with independent-particle optics, 2 runs (14 atoms, 81 k-points): 54 s (1 k-point for the optics, 52 empty bands) and 10 min (101 empty bands) on 4 vCPUs (AMD EPYC).", "Together these used 2.1 vCPU-hours."]}}